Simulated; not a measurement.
{"formula": "CeAcS3", "space_group": "Pnma", "property": "altermagnetism and spin splitting", "method": {"name": "r²SCAN+rVV10", "program": "dft", "known_error": "Its classing of a given order agreed with a second analysis for all 137 antiferromagnets in our tests, so it is as sure as the calculated order and structure."}, "notes": ["These values belong to the calculated collinear order, which may well not be the real one, and another order would have others.", "The values leave out spin–orbit coupling.", "The remaining notes are on the crystal's structure and ground state.", "r²SCAN leaves the 4f electron of trivalent Ce at the Fermi level, which can make an insulator a metal. A partly filled 4f shell has several states in r²SCAN, and a calculation can end in one that is up to 0.1 eV per atom above the lowest.", "Beside the open 4f shell of trivalent Ce, Eu or Yb, the gap in r²SCAN+rVV10 usually opens at the 4f levels, and was 4 to 8 times too narrow in our tests on five oxides.", "r²SCAN+rVV10 can choose the wrong magnetic order, or give one to a crystal that really has none."], "caution": "The crystal's structure or ground state is in some doubt; see the notes after the results.", "values": {"is_altermagnet": false, "largest_spin_moment_within_a_sphere_μB": 0.98, "best_other_order_less_best_altermagnet_meV_per_magnetic_atom": -1.1}, "structure": {"cell": {"a": 7.664, "b": 4.226, "c": 15.959}, "sites": [["Ce", "4c", 0.2314, 0.25, 0.0439], ["Ac", "4c", 0.3567, 0.25, 0.7995], ["S", "4c", 0.1298, 0.25, 0.4399], ["S", "4c", 0.3512, 0.25, 0.216], ["S", "4c", 0.4874, 0.25, 0.6059]], "relaxed_in": "r²SCAN+rVV10", "starting_structure": "a calculated one from the Alexandria database"}, "ground_state": {"method": "r²SCAN+rVV10", "program": "dft", "energy_above_hull_meV_per_atom": 0, "magnetic_order": "antiferromagnetic", "kind_of_order_is_decided_in_this_method": false}, "notes_on_the_results": {"notes": ["In the calculated order, spins are opposed in all of the Ce–Ce pairs at 4.23 Å and in half at 4.36 Å. The real crystal's pattern can be another.", "It isn't an altermagnet, since a translation takes one spin's atoms to the other's, which makes the two spins' bands the same at every k-point. Of the orders that were searched, the best altermagnet lies 1.1 meV per Ce higher.", "The remaining notes are on the crystal's structure and ground state.", "Learned potentials relaxed some other structures of this formula and put them higher, and DFT didn't calculate them, so one may still be lower.", "The magnetic order is undecided, since the states that were compared may fill their orbitals differently.", "The ground state's band edges weren't searched for again with spin–orbit coupling, so its gap with that may be too wide."]}}